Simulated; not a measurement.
{"material": "P4/mmm MnAl(001) on I-42d ZnSnAs₂(100)", "family": "metals on semiconductors and insulators", "design": {"substrate": "ZnSnAs2", "film": "MnAl", "fit": 1}, "method": "One abrupt interface between two stoichiometric slabs in vacuum, at 0 K, with the film strained to the substrate. Indices are on the axes of each space group's standard setting. Each crystal was relaxed beforehand in r²SCAN+rVV10 in VASP. The learned potential PET-MAD ranked its faces and endings, and with D3 chose the arrangement, and but for magnetic metals and some other magnets set the film's thinning and inner displacements and each slab's far face, which DFT holds as they are. r²SCAN+rVV10 in our DFT code (PAW, 480 eV, dipole correction) relaxed up to 6 Å on each side of the interface, and the same atoms of each slab alone, for up to three pairs of endings. The values are those of the pair with the highest work of separation less the cost of its two cuts, which is the potential's less what the bare slabs gain in DFT. Band edges are those of the unstrained bulk crystals in HSE06, plus any spin–orbit shift from r²SCAN in VASP, lined up by the atoms' potentials in each slab's middle, and followed to the interface along any field there.", "check_against_measurements": {"summary": "The barriers were compared with published measurements on 249 pairs, whatever face was measured and with a pair's two barriers related by its measured gap, and were 0.45 eV off for electrons and 0.53 for holes (root mean square), with the largest misses on wide gaps. Their differences between two substrates under one metal beat predicting none, though for electrons only narrowly without the gaps of over 5 eV, but those between two metals on one substrate didn't: they were 0.44 eV off against 0.38, though 70% of those measured at 0.2 eV or more had the right sign. The works were compared with those of 62 pairs, mostly from liquid drops on ceramics or glass and then raised by 28% (the median by which the solid metals' calculated surface energies exceed their liquids' measured surface tensions), and were 0.76 J/m² too high on average, most of all on nitrides, SiC and diamond, and their differences were worse than predicting none (1.04 against 0.54 J/m²). The dipole is unchecked. Where two metals' barriers were calculated to differ by 0.65 eV or more, the measured difference was typically a third of that, so a ranking of metals is the calculation's, and may not hold in real contacts. The 25 electron barriers that were calculated at 0.6 eV or less, with 1.5 eV or more for holes, were 0.5 eV too low on average. About a fifth of the library was added after this comparison: most of its magnets, ordered alloys and semimetals, every crystal of over 24 atoms, and those with Pr, Nd or a noble gas. Eleven electron barriers with those metals, seven of them Cr's, were then 0.77 eV off, or 0.43 without Cr on BN, which was 2.2 eV too low. Three more were stopped unfinished.", "properties": {"electron barrier": {"bar": "missed, with an error in a change of substrate of 0.63 eV, against a bar of 0.40 and 1.31 for predicting no change", "least_change_taken_as_resolved": "0.65 eV"}, "hole barrier": {"bar": "missed, with an error in a change of substrate of 0.80 eV, against a bar of 0.40 and 1.71 for predicting no change", "least_change_taken_as_resolved": "0.8 eV"}}, "failed": {"a barrier's change between two metals on one substrate": "an error of 0.44 eV, against a bar of 0.40 and 0.38 for predicting no change", "work of separation": "an error in a change of 1.04 J/m², against a bar of 0.45 and 0.54 for predicting no change"}}, "warnings": ["r²SCAN often makes a magnetic metal's moments too large, as it may MnAl's.", "Nothing tests how far the two crystals would react in time, or whether this interface could be grown. Other faces, endings or oxygen contents can give very different values."], "caution": "Some of these results are doubtful; see the notes after them.", "substrate": {"formula": "ZnSnAs2", "space_group": "I-42d", "lattice_lengths_A": [5.851, 5.851, 11.709], "face": "(100)", "cells_in_the_ending": 1, "outer_planes_before_relaxing": "ZnSn, As₄ at 1.5 Å, Zn₂Sn₂ at 2.9 Å (the cut goes through a plane of Zn₂Sn₂, and leaves it partly filled, with ZnSn)", "on_the_relaxed_bare_face": "each element's outermost atom lies at a depth of 0.0 Å for Sn, 1.5 Å for Zn and 1.7 Å for As", "hse06_gap_eV": 0.64, "r2scan_rvv10_gap_without_spin_orbit_coupling_eV": 0.35, "spin_orbit_coupling_included": true, "bare_ionisation_energy_eV": 4.39, "bare_electron_affinity_eV": 3.75}, "film": {"formula": "MnAl", "space_group": "P4/mmm", "lattice_lengths_A": [2.79, 2.79, 3.52], "face": "(001)", "cells_in_the_ending": 1, "outer_planes_before_relaxing": "Mn, Al at 1.8 Å", "on_the_relaxed_bare_face": "each element's outermost atom lies at a depth of 0.0 Å for Mn and 1.7 Å for Al", "note": "The lattice lengths are the unstrained crystal's, and the bare levels the strained film's.", "bare_work_function_eV": 3.67}, "fit": "8 cells of MnAl(001) on 1 of ZnSnAs₂(100), with [100] along [010], in 68.5 Å² and 128 atoms; the film is strained by +4.9% and +4.8% in the plane and −5.4% along its normal", "values": {"electron_barrier_eV": 0.2, "hole_barrier_eV": 0.44, "work_of_separation_J_per_m2": 2.2, "shortest_distance_across_A": 2.43, "interface_dipole_eV": -0.28}, "standard_errors": {"electron_barrier_eV": 0.2, "hole_barrier_eV": 0.2, "interface_dipole_eV": 0.2}, "definitions": {"electron_barrier_eV": "The substrate's conduction edge less the Fermi level.", "hole_barrier_eV": "The Fermi level less the substrate's valence edge.", "work_of_separation_J_per_m2": "The energy to part the interface into two relaxed slabs, with the film still strained.", "shortest_distance_across_A": "The shortest distance between an atom of the substrate and one of the film.", "interface_dipole_eV": "How far joining raises the film's levels against the substrate's, from where a common vacuum level puts them.", "standard_errors": "Rough allowances for tied endings, a field in a slab, charge in r²SCAN's bands or a semimetal's gap on the k-mesh. They aren't statistical, and leave out the method's own error."}, "search": ["the learned potential PET-MAD, with D3's dispersion, relaxed 32 placings of 4 pairs of endings, and has a work of separation of 3.88 J/m² for this one", "ZnSnAs₂ ends, before relaxing and in one cell of its face, in ZnSn, As₄ at 1.5 Å, Zn₂Sn₂ at 2.9 Å (the cut goes through a plane of Zn₂Sn₂, and leaves it partly filled, with ZnSn)", "MnAl ends, before relaxing and in one cell of its face, in Mn, Al at 1.8 Å", "the potential has no spin, and was given Cr in place of Mn", "in the search, magnetic MnAl kept its bulk's structure throughout"], "other_endings": ["in the same DFT with ZnSnAs₂ ending in As₂, Zn₂Sn₂ at 1.6 Å, As₄ at 3.1 Å (the cut goes through a plane of As₄, and leaves it partly filled, with As₂), which ranks 0.35 J/m² behind: electron barrier 0.32 eV, hole barrier 0.33 eV, dipole −1.02 eV and work of separation 1.77 J/m², with a bare ionisation energy of 5.02 eV for ZnSnAs₂ and Mn–As nearest across (its joined cell's furthest atom, of As, moved 2.21 Å; less sure, for a rearranged joined cell)"], "bonding": "shortest distance across 2.43 Å (Mn–As, the film's atom first); contacts within 1.17 times their covalent radii and 0.7 Å of both atoms' shortest: Mn–As 23.4 per nm² at 2.43–2.69 Å, Mn–Zn 5.8 per nm² at 2.67–2.73 Å, Mn–Sn 5.8 per nm² at 2.77–3.20 Å", "magnetism": ["bulk MnAl is antiferromagnetic, with 3.1 µB on Mn, which came lowest from 6 collinear starts in VASP's r²SCAN before it was relaxed, by 30 meV for each magnetic atom; longer and non-collinear orders weren't tried, and the real crystal's may differ", "in our DFT code's spheres, which differ from VASP's, its magnetic atoms nearest the interface have 3.3 to 3.6 µB on Mn, against 3.9 µB on Mn at the bare face; inside the slab they have 3.2 µB on Mn", "MnAl's cells are counted as magnetic ones, and its slab's moments needn't cancel", "with spins started as in the bulk, the joined cell has 0.1 µB, and its parts 8.6"], "moments_of_the_structures_atoms_bohr_magnetons": [0.0, 0.0, 0.0, 0.0, 0.0, -0.0, 0.0, 0.0, 0.0, 0.0, 0.0, -0.0, 0.0, 0.0, 0.0, -0.0, 0.0, 0.0, -0.0, -0.0, 0.0, -0.0, -0.0, -0.0, -0.0, 0.0, 0.0, -0.0, -0.0, 0.0, -0.0, -0.0, 0.0, -0.0, -0.0, -0.0, -0.0, -0.0, -0.0, 0.0, -0.0, -0.0, 0.0, -0.0, -0.0, 0.0, -0.0, -0.0, -0.0, 0.0, -0.01, -0.0, -0.01, -0.0, 0.0, 0.0, -0.01, -0.01, -0.11, -0.12, -0.11, -0.09, -0.03, -0.05, 0.01, -3.29, 0.0, 3.23, 0.0, -3.24, -0.01, 3.56, 0.02, -3.3, 0.0, 3.22, -0.0, -3.21, -0.02, 3.41, 0.02, -3.3, 0.0, 3.22, -0.0, -3.15, -0.01, 3.51, 0.02, -3.3, 0.0, 3.23, 0.0, -3.28, -0.02, 3.26, 0.01, -3.29, 0.0, 3.23, 0.0, -3.25, -0.03, 3.43, 0.01, -3.3, 0.01, 3.23, 0.0, -3.22, -0.01, 3.44, 0.02, -3.3, 0.0, 3.22, -0.0, -3.18, -0.02, 3.43, 0.01, -3.3, 0.0, 3.23, 0.0, -3.27, 0.0, 3.31], "structure": {"cell_A": [[5.851, 0.0, 0.0], [0.0, 11.709, 0.0], [0.0, 0.0, 50.4]], "symbols": "Zn Sn As As As As Zn Zn Sn Sn As As As As Zn Zn Sn Sn As As As As Zn Zn Sn Sn As As As As Zn Zn Sn Sn As As As As Zn Zn Sn Sn As As As As Zn Zn Sn Sn As As As As Zn Zn Sn Sn As As As As Zn Sn Al Mn Al Mn Al Mn Al Mn Al Mn Al Mn Al Mn Al Mn Al Mn Al Mn Al Mn Al Mn Al Mn Al Mn Al Mn Al Mn Al Mn Al Mn Al Mn Al Mn Al Mn Al Mn Al Mn Al Mn Al Mn Al Mn Al Mn Al Mn Al Mn Al Mn Al Mn Al Mn", "substrate_atoms": 64, "positions_from_the_learned_potential_A": [[5.84, 0.04, 9.02], [5.37, 6.29, 7.36], [4.2, 10.08, 9.16], [1.63, 1.67, 9.14], [0.97, 6.69, 9.54], [4.99, 4.96, 9.56], [3.01, 5.8, 10.83], [0.17, 2.83, 10.74], [2.87, 0.05, 10.77], [5.76, 8.78, 10.85], [1.5, 4.37, 12.15], [4.19, 7.33, 12.34], [4.54, 1.49, 12.24], [1.46, 10.22, 12.41], [0.0, 0.0, 13.74], [2.93, 8.78, 13.74], [0.0, 5.85, 13.74], [2.93, 2.93, 13.74], [4.39, 10.25, 15.06], [1.32, 1.46, 15.2], [1.6, 7.32, 15.2], [4.39, 4.39, 15.34], [2.93, 5.85, 16.66], [0.0, 2.93, 16.66], [2.93, 0.0, 16.66], [0.0, 8.78, 16.66], [1.46, 4.39, 17.99], [4.25, 7.32, 18.13], [4.53, 1.46, 18.13], [1.46, 10.25, 18.26], [0.0, 0.0, 19.59], [2.93, 8.78, 19.59], [0.0, 5.85, 19.59], [2.93, 2.93, 19.59], [4.39, 10.25, 20.91], [1.32, 1.46, 21.05], [1.6, 7.32, 21.05], [4.39, 4.39, 21.19], [2.93, 5.85, 22.51], [0.0, 2.93, 22.51], [2.93, 0.0, 22.51], [0.0, 8.78, 22.51], [1.46, 4.39, 23.84], [4.25, 7.32, 23.98], [4.53, 1.46, 23.98], [1.46, 10.25, 24.12], [0.0, 0.0, 25.44], [2.93, 8.78, 25.44], [0.0, 5.85, 25.44], [2.93, 2.93, 25.44], [4.65, 9.98, 26.8], [1.22, 1.57, 26.82], [1.32, 7.52, 27.01], [4.36, 4.42, 27.01], [3.18, 6.3, 27.87], [0.16, 3.21, 28.26], [2.9, 11.53, 27.75], [1.23, 10.01, 29.52], [1.31, 4.36, 30.06], [4.2, 7.05, 30.02], [1.26, 1.31, 30.32], [4.2, 10.12, 30.29], [1.16, 7.2, 29.59], [4.19, 1.56, 29.59], [1.27, 7.19, 43.04], [5.66, 8.65, 41.38], [1.27, 7.19, 39.71], [5.66, 8.65, 38.04], [1.27, 7.19, 36.38], [5.66, 8.65, 34.71], [1.27, 7.19, 33.05], [5.66, 8.65, 31.38], [1.27, 4.26, 43.04], [5.66, 5.72, 41.38], [1.27, 4.26, 39.71], [5.66, 5.72, 38.04], [1.27, 4.26, 36.38], [5.66, 5.72, 34.71], [1.27, 4.26, 33.05], [5.66, 5.72, 31.38], [1.27, 1.33, 43.04], [5.66, 2.8, 41.38], [1.27, 1.33, 39.71], [5.66, 2.8, 38.04], [1.27, 1.33, 36.38], [5.66, 2.8, 34.71], [1.27, 1.33, 33.05], [5.66, 2.8, 31.38], [1.27, 10.11, 43.04], [5.66, 11.58, 41.38], [1.27, 10.11, 39.71], [5.66, 11.58, 38.04], [1.27, 10.11, 36.38], [5.66, 11.58, 34.71], [1.27, 10.11, 33.05], [5.66, 11.58, 31.38], [4.2, 7.19, 43.04], [2.74, 8.65, 41.38], [4.2, 7.19, 39.71], [2.74, 8.65, 38.04], [4.2, 7.19, 36.38], [2.74, 8.65, 34.71], [4.2, 7.19, 33.05], [2.74, 8.65, 31.38], [4.2, 4.26, 43.04], [2.74, 5.72, 41.38], [4.2, 4.26, 39.71], [2.74, 5.72, 38.04], [4.2, 4.26, 36.38], [2.74, 5.72, 34.71], [4.2, 4.26, 33.05], [2.74, 5.72, 31.38], [4.2, 1.33, 43.04], [2.74, 2.8, 41.38], [4.2, 1.33, 39.71], [2.74, 2.8, 38.04], [4.2, 1.33, 36.38], [2.74, 2.8, 34.71], [4.2, 1.33, 33.05], [2.74, 2.8, 31.38], [4.2, 10.11, 43.04], [2.74, 11.58, 41.38], [4.2, 10.11, 39.71], [2.74, 11.58, 38.04], [4.2, 10.11, 36.38], [2.74, 11.58, 34.71], [4.2, 10.11, 33.05], [2.74, 11.58, 31.38]], "relaxed_positions_A": [[5.84, 0.04, 9.02], [5.37, 6.29, 7.36], [4.2, 10.08, 9.16], [1.63, 1.67, 9.14], [0.97, 6.69, 9.54], [4.99, 4.96, 9.56], [3.01, 5.8, 10.83], [0.17, 2.83, 10.74], [2.87, 0.05, 10.77], [5.76, 8.78, 10.85], [1.5, 4.37, 12.15], [4.19, 7.33, 12.34], [4.54, 1.49, 12.24], [1.46, 10.22, 12.41], [0.0, 0.0, 13.74], [2.93, 8.78, 13.74], [0.0, 5.85, 13.74], [2.93, 2.93, 13.74], [4.39, 10.25, 15.06], [1.32, 1.46, 15.2], [1.6, 7.32, 15.2], [4.39, 4.39, 15.34], [2.93, 5.85, 16.66], [0.0, 2.93, 16.66], [2.93, 0.0, 16.66], [0.0, 8.78, 16.66], [1.46, 4.39, 17.99], [4.25, 7.32, 18.13], [4.53, 1.46, 18.13], [1.46, 10.25, 18.26], [0.0, 0.0, 19.59], [2.93, 8.78, 19.59], [0.0, 5.85, 19.59], [2.93, 2.93, 19.59], [4.39, 10.25, 20.91], [1.32, 1.46, 21.05], [1.6, 7.32, 21.05], [4.39, 4.39, 21.19], [2.93, 5.85, 22.51], [0.0, 2.93, 22.51], [2.93, 0.0, 22.51], [0.0, 8.78, 22.51], [1.46, 4.39, 23.84], [4.25, 7.32, 23.98], [4.53, 1.46, 23.98], [1.46, 10.25, 24.12], [0.0, 0.0, 25.44], [2.93, 8.78, 25.44], [0.0, 5.85, 25.44], [2.93, 2.93, 25.44], [4.49, 10.15, 26.74], [1.31, 1.49, 26.82], [1.47, 7.41, 27.01], [4.41, 4.35, 27.08], [3.08, 6.04, 28.14], [0.19, 3.0, 28.35], [2.68, 11.35, 28.18], [0.41, 9.42, 28.64], [1.0, 4.42, 30.22], [3.89, 6.97, 30.24], [0.9, 1.22, 30.42], [3.8, 10.31, 30.62], [1.0, 7.04, 30.02], [3.91, 1.68, 29.87], [0.95, 7.23, 43.59], [5.34, 8.69, 41.93], [0.95, 7.23, 40.26], [5.34, 8.69, 38.59], [0.95, 7.23, 36.93], [5.35, 8.69, 35.26], [0.95, 7.22, 33.53], [5.39, 8.61, 31.61], [0.95, 4.3, 43.59], [5.34, 5.77, 41.93], [0.95, 4.3, 40.26], [5.34, 5.77, 38.59], [0.95, 4.3, 36.93], [5.34, 5.79, 35.26], [0.95, 4.32, 33.63], [5.35, 5.71, 31.86], [0.95, 1.37, 43.59], [5.34, 2.84, 41.93], [0.95, 1.37, 40.26], [5.34, 2.84, 38.59], [0.95, 1.37, 36.93], [5.33, 2.86, 35.29], [0.94, 1.44, 33.65], [5.37, 2.9, 31.88], [0.95, 10.16, 43.59], [5.34, 11.62, 41.93], [0.95, 10.16, 40.26], [5.34, 11.62, 38.59], [0.95, 10.16, 36.93], [5.34, 11.59, 35.23], [0.94, 10.06, 33.49], [5.31, 11.7, 31.99], [3.88, 7.23, 43.59], [2.42, 8.69, 41.93], [3.88, 7.23, 40.26], [2.42, 8.69, 38.59], [3.88, 7.23, 36.93], [2.42, 8.68, 35.24], [3.9, 7.22, 33.56], [2.44, 8.55, 31.73], [3.88, 4.3, 43.59], [2.42, 5.77, 41.93], [3.88, 4.3, 40.26], [2.42, 5.77, 38.59], [3.88, 4.3, 36.93], [2.42, 5.78, 35.26], [3.87, 4.3, 33.58], [2.44, 5.71, 31.88], [3.88, 1.37, 43.59], [2.42, 2.84, 41.93], [3.88, 1.37, 40.26], [2.42, 2.84, 38.59], [3.88, 1.37, 36.93], [2.42, 2.86, 35.29], [3.87, 1.46, 33.62], [2.34, 2.87, 31.83], [3.88, 10.16, 43.59], [2.42, 11.62, 41.93], [3.88, 10.16, 40.26], [2.42, 11.62, 38.59], [3.88, 10.16, 36.93], [2.4, 11.59, 35.23], [3.88, 10.09, 33.53], [2.38, 11.7, 32.03]], "largest_force_eV_per_A": 0.05}, "notes_on_the_results": {"known_limit": "Against measurements of liquid metals on crystals with a gap, this method's works of separation did worse than predicting no change. They are those of ideal, clean faces, and can be many times the measured ones, above all on diamond, SiC and nitrides. Our DFT code often warns that a k-mesh, which is shifted off Γ, lacks the crystal's symmetry. For 107 bulk crystals with that warning, the HSE06 gaps were within 0.1 eV of VASP's. Its effect on the slabs is untested. ", "warnings": ["ZnSnAs₂'s bare levels, and so the dipole, are those of its partly filled plane, and may be far from a real surface's. So may the line-up, where the crystals hardly bond.", "The Fermi level has reached r²SCAN's own conduction band, whose carriers hold it back, so the barriers are less sure. The edges are read just behind the relaxed atoms.", "The MnAl that is made as a ferromagnet has extra Mn (Fang et al., Sci. Rep. 8, 2525), which this crystal lacks.", "The joined cell has rearranged, moving an atom of Zn in ZnSnAs₂ by 2.9 Å, and another search could end elsewhere."]}, "run_times": ["structure search with the learned potential PET-MAD and D3 (128 atoms): 280 s on 16 vCPUs (AMD EPYC).", "r²SCAN+rVV10 potentials and edges of a bulk crystal in our DFT code (8 atoms): 6 s on 16 vCPUs (AMD EPYC).", "HSE06 band edges of a bulk crystal in our DFT code (8 atoms): 9 s on 16 vCPUs (AMD EPYC).", "r²SCAN+rVV10 relaxation of a slab in our DFT code, 6 runs (64 to 128 atoms): 78 to 3,719 s each on 16 vCPUs (AMD EPYC, Intel Xeon).", "r²SCAN+rVV10 single point of a slab in our DFT code, 2 runs (128 atoms): 676 to 735 s each on 60 vCPUs (Intel Xeon).", "r²SCAN+rVV10 single point of a slab in our DFT code, 3 runs (64 atoms): 118 to 152 s each on 16 vCPUs (AMD EPYC, Intel Xeon)."]}